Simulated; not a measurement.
{"formula": "USb", "space_group": "Pm-3m", "property": "phonon spectrum", "method": {"name": "harmonic phonons by finite displacements in r²SCAN+rVV10", "program": "The DFT code for the forces and phonopy 4.13 for the interpolation, with our own scripts for the force constants and sums", "known_error": "In our tests on crystals that r²SCAN makes magnetic metals, the highest optical frequency at Γ, without any longitudinal shift, was typically 4% from the measured one and at worst 19% (12 crystals), but it gave a stable ferromagnet (hcp Co) a large imaginary mode in two programs."}, "notes": ["The force constants are from frozen waves at 5 distinct wavevectors, on a superlattice that is at least 10 Å across.", "The electrons are smeared by 0.15 eV, which weakens any anomaly that comes from the Fermi surface.", "The sums over the modes are given whether or not the crystal survives to each temperature, and leave out anharmonicity, thermal expansion, the electrons' part and the spins' part.", "The k-points can move a metal's low modes far: in our tests a denser mesh raised one by half in one metal, and made a large imaginary one real in another.", "An instability that the Fermi surface causes between the calculated wavevectors could be missed, as could a weak one to a uniform strain.", "The Debye temperature is that of a Debye spectrum with the same mean frequency, and can lie far from the usual one, which rests on the sound waves.", "The dispersion's lines are in the reciprocal axes of the conventional cell, and run from Γ up to the wave that doubles the primitive cell. A point with * is interpolated, which is least sure for the lowest branches, and can make a real mode imaginary.", "The vibrations are calculated without spin–orbit coupling, which can shift them with such heavy atoms.", "The remaining notes are on the crystal's structure and ground state.", "A partly filled 5f shell has several states in r²SCAN, and a calculation can end in one that is up to 0.1 eV per atom above the lowest, with another gap and another ranking of the magnetic orders. In our tests, r²SCAN's volumes for metals with moments on uranium ran from 4% too small to 7% too large.", "DFT can miss strong correlation in the 5f bands of uranium, so the real states at the Fermi level may be quite different.", "r²SCAN+rVV10 can give a metal moments that are too large, or that the real one lacks, and can choose the wrong order."], "caution": "Some of these results are doubtful; see the notes after them.", "structure": {"cell": {"a": 3.738}, "sites": [["U", "1a", 0, 0, 0], ["Sb", "1b", 0.5, 0.5, 0.5]], "relaxed_in": "r²SCAN+rVV10", "starting_structure": "a calculated one from the Materials Project"}, "values": {"has_imaginary_modes": false, "highest_frequency_cm-1": 145, "optical_frequencies_at_gamma_cm-1": [114, 114, 114], "frequencies_at_zone_boundary_cm-1": {"X": [61, 61, 106, 106, 109, 134], "M": [61, 74, 74, 82, 145, 145], "R": [98, 98, 98, 127, 127, 127]}, "dispersion_cm-1": {"(ζ, 0, 0)": {"ζ = 0": [0, 0, 0, 114, 114, 114], "ζ = 1/8*": [20, 20, 39, 114, 114, 119], "ζ = 1/4*": [38, 38, 73, 113, 113, 128], "ζ = 3/8*": [54, 54, 98, 109, 109, 133], "ζ = 1/2": [61, 61, 106, 106, 109, 134]}, "(ζ, ζ, 0)": {"ζ = 0": [0, 0, 0, 114, 114, 114], "ζ = 1/8*": [27, 28, 53, 114, 114, 123], "ζ = 1/4*": [46, 52, 87, 109, 118, 138], "ζ = 3/8*": [58, 69, 83, 92, 137, 145], "ζ = 1/2": [61, 74, 74, 82, 145, 145]}, "(ζ, ζ, ζ)": {"ζ = 0": [0, 0, 0, 114, 114, 114], "ζ = 1/8*": [34, 34, 62, 111, 123, 123], "ζ = 1/4": [63, 63, 81, 120, 131, 131], "ζ = 3/8*": [83, 88, 88, 129, 129, 132], "ζ = 1/2": [98, 98, 98, 127, 127, 127]}}, "density_of_states": {"bin_width_cm-1": 10, "percent_of_modes": [0, 0, 1, 2, 3, 7, 11, 9, 14, 5, 5, 12, 8, 16, 6]}, "mean_frequency_cm-1": 97, "mean_frequency_by_element_cm-1": {"U": 80, "Sb": 114}, "debye_temperature_of_the_mean_frequency_K": 186, "widest_gap_cm-1": 0, "zero_point_energy_meV_per_atom": 18.0, "vibrational_free_energy_meV_per_atom": {"50 K": 17, "100 K": 9, "200 K": -21, "298 K": -63, "600 K": -236, "1000 K": -526}, "vibrational_entropy_J_per_K_mol_atoms": {"50 K": 8.0, "100 K": 20.4, "200 K": 36.1, "298 K": 45.8, "600 K": 63.0, "1000 K": 75.7}, "isochoric_heat_capacity_J_per_K_mol_atoms": {"50 K": 13.8, "100 K": 21.0, "200 K": 23.9, "298 K": 24.4, "600 K": 24.8, "1000 K": 24.9}, "isochoric_specific_heat_at_298_K_J_per_g_K": 0.136, "mean_on_site_force_constant_N_per_m": {"U": 100, "Sb": 98}, "rms_displacement_along_one_axis_at_298_K_Å": {"U": 0.086, "Sb": 0.083}, "rms_displacement_along_one_axis_at_0_K_Å": {"U": 0.032, "Sb": 0.037}}, "measured": ["Measured on USb (Fm-3m): heat capacity 75 J/(mol K) (298.15 K, read from small graph, uncharacterised sample).", "Measured on USb (Fm-3m): heat capacity 75 J/(mol K), or 37.5 J/(K·mol of atoms) (298.15 K, read from small graph, uncharacterised sample)."], "ground_state": {"method": "r²SCAN+rVV10", "program": "dft", "energy_above_hull_meV_per_atom": null, "magnetic_order": "ferromagnetic"}, "notes_on_the_results": {"notes": ["The zone's boundary is listed only where a wave doubles the cell. The softest mode there has 100% of its kinetic energy on U, and moves the atoms mostly across the wavevector. U moves furthest.", "The spectrum has no gap wider than 6 cm⁻¹.", "It's calculated as a metal, without LO–TO splitting, so if the real crystal has a gap, the top of each band of modes may be too low.", "The forces are those of its calculated ferromagnetic order at 0 K.", "The remaining notes are on the crystal's structure and ground state.", "The ground state's moments on uranium are the spins alone, without the orbital moments that spin–orbit coupling brings. The real moments on uranium, and their order, may be quite different, and in many such metals they vanish."]}, "run_times": {"this_property": ["r²SCAN+rVV10 single point (2 atoms, 5,488 k-points, spin-polarised): 44 s on 4 vCPUs (Intel Xeon).", "r²SCAN+rVV10 single point, 6 runs (spin-polarised): from 2.6 min (2 atoms, 5,488 k-points) to 24 min (4 atoms, 2,744 k-points) on 16 vCPUs (Intel Xeon), summing to 58 min.", "phonopy, phonon spectrum and thermal properties from given force constants (2 atoms): 1 s on 4 vCPUs (AMD EPYC).", "phonopy, phonon density of states from given force constants (2 atoms): 1 s on 4 vCPUs (AMD EPYC).", "phonopy, phonon dispersion from given force constants (2 atoms): 1 s on 4 vCPUs (AMD EPYC).", "Together these used 15 vCPU-hours."]}}